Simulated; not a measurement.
{"formula": "V2OF5", "space_group": "P1", "property": "electronic permittivity and Born charges", "method": {"name": "HSE06 perturbation theory, with the ions held, on the structure from r²SCAN+U (U = 1 eV on V), in its magnetic order", "program": "dft", "known_error": "In our tests of HSE06 on 15 magnetic insulators, beside four in which it gave no value or didn't finish, the electronic permittivity was typically 6% from the measured one, and no crystal's mean error was much over 10%, except in two compounds of Eu, whose values were 20 and 51% too high."}, "notes": ["The indices and the reflectance, at normal incidence, hold well below the gap and above the vibrations, and the polarisability is by Clausius and Mossotti's relation. A single permittivity is a mean over directions, and the single index and the reflectance follow from the mean electronic permittivity. The principal indices are listed lowest first, and the birefringence is their spread.", "Tensors have x along a and y in the plane of a and b, and a Born tensor is that of the atom at its site's listed position, with a row for each direction of the field. An element's sites are numbered in the structure's order.", "The structure's stability wasn't tested in HSE06.", "The remaining notes are on the crystal's structure and ground state.", "In our tests on five chlorides and bromides, the gap in r²SCAN with a U was up to 1.5 eV too narrow. We have tested no fluoride, whose gap may be several eV too narrow.", "r²SCAN+U can choose the wrong magnetic order, or give one to a crystal that really has none."], "caution": "Some of these results are doubtful; see the notes after them.", "values": {"electronic_permittivity": 3.05, "refractive_index": 1.75, "principal_refractive_indices": [1.614, 1.624, 1.978], "birefringence": 0.363, "reflectance_below_the_gap": 0.074, "electronic_polarisability_Å3_per_formula_unit": 9.71, "electronic_permittivity_tensor": [[3.25, -0.33, -0.56], [-0.33, 2.78, 0.28], [-0.56, 0.28, 3.13]], "born_charges_e": [{"site": "V1", "mean": 3.71, "tensor": [[3.73, -0.21, 0.12], [0.55, 3.53, -0.09], [0, -0.29, 3.86]]}, {"site": "V2", "mean": 4.21, "tensor": [[4.37, 0.34, -0.44], [-0.68, 3.92, 0.17], [-0.44, 0.1, 4.33]]}, {"site": "O", "mean": -1.44, "tensor": [[-1.9, 0.38, 0.93], [0.59, -0.92, -0.42], [1.03, -0.35, -1.51]]}, {"site": "F1", "mean": -1.29, "tensor": [[-0.61, -0.52, 0.37], [-0.08, -1.58, 0.8], [0.07, 1.42, -1.66]]}, {"site": "F2", "mean": -1.24, "tensor": [[-2.06, -0.76, -1.18], [-0.35, -0.76, -0.22], [-0.48, -0.21, -0.9]]}, {"site": "F3", "mean": -1.26, "tensor": [[-1.04, -0.28, -0.41], [-0.74, -1.05, -0.73], [-1.15, -0.7, -1.69]]}, {"site": "F4", "mean": -1.23, "tensor": [[-0.65, 0.53, -0.35], [0.06, -2.13, 1.04], [-0.04, 0.5, -0.93]]}, {"site": "F5", "mean": -1.45, "tensor": [[-1.83, 0.51, 0.97], [0.66, -1.01, -0.54], [1.02, -0.47, -1.51]]}]}, "structure": {"cell": {"a": 5.074, "b": 5.117, "c": 5.288, "alpha": 90.78, "beta": 118.18, "gamma": 119.25}, "sites": [["V", "1a", 0, 0, 0], ["V", "1a", 0.0074, 0.4849, 0.4764], ["O", "1a", 0.0715, 0.3343, 0.2515], ["F", "1a", 0.1135, 0.2533, 0.7576], ["F", "1a", 0.4945, 0.1392, 0.2604], ["F", "1a", 0.4975, 0.8523, 0.7411], ["F", "1a", 0.8842, 0.7421, 0.2429], ["F", "1a", 0.9048, 0.6435, 0.7401]], "relaxed_in": "r²SCAN+U (U = 1 eV on V)", "starting_structure": "a calculated one from the Materials Project"}, "ground_state": {"method": "r²SCAN+U", "program": "dft", "energy_above_hull_meV_per_atom": 2, "magnetic_order": "ferromagnetic"}, "notes_on_the_results": {"notes": ["Where the gap without exact exchange is narrow or closed, as it is here, HSE06's electronic permittivity can be far off."]}, "run_times": {"this_property": ["HSE06 single point (8 atoms, 100 k-points, spin-polarised): 6.7 min on 16 vCPUs (AMD EPYC).", "HSE06 DFPT permittivity and Born charges with their ground state (8 atoms, 100 k-points, further k-points of its own for the field's response, spin-polarised): 3.3 min on 32 vCPUs (AMD EPYC).", "Together these used 3.5 vCPU-hours."]}}